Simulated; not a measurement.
{"material": "AuIn₂ on 4H-SiC(000-1)", "family": "contacts to silicon carbide", "design": {"semiconductor": "4H-SiC", "face": "(000-1)", "contact": "AuIn2"}, "name": "AuIn₂ on 4H-SiC(000-1)", "semiconductor": "4H-SiC", "semiconductor_face": "(000-1)", "contact": "AuIn2", "contact_structure": "relaxed from COD 9009001", "contact_space_group": "Fm-3m", "spin": "none, so any magnetic order is left out", "terminating_element": null, "segregated_element": null, "method": "Periodic cells of alternating semiconductor and contact, each with two interfaces and its own orientation of the contact, which takes the strain. The learned potential PET-MAD chose each cell's endings and arrangement. Our DFT code then relaxed all but the semiconductor's middle in r²SCAN (PAW, 480 eV). A barrier joins r²SCAN's Fermi level to the bulk's HSE06 band edges through the electrostatic potential in that middle, with spin–orbit coupling in the valence edge. It is the named face's, and the interface energy is the mean of that face's and the opposite one's. The interface energy is against the bulk semiconductor and the strained contact, whose strain energy is the learned potential's, at the chemical potentials given, which are in the middle of any range that is left free, and against the pure element for any added atoms. That with no reservoir has each cell at the potentials that favour it least, of those that the two crystals allow. A relaxation has settled once its forces are under 0.12 eV/Å and the next step promises under 0.03 eV, or once they are under 0.35 eV/Å and two steps have gained under 0.03 eV.", "check_against_measurements": {"summary": "This method failed its comparison with measurements on such contacts. Against 8 published barriers of cleanly laid or reacted contacts on bare 6H-SiC, it was 0.39 eV off (root mean square), and 0.18 eV too high on average. Seven more, on oxygen-covered 3C-SiC, were 0.71 eV too low. Over all 15, the difference between two contacts was 0.51 eV off, which is worse than the 0.41 eV of predicting none, and had the right sign in only 12 of 23 pairs that differ by 0.2 eV or more. Most compounds, and interface energies, are unchecked. The calculated gaps are 0.11 to 0.14 eV under the measured ones in Hara's thesis (Kyoto University). So these values are this method's, and aren't known to be a real contact's.", "properties": {}}, "notes": ["on this polar face the barrier is rough, as the potential's slope in the semiconductor's middle is followed in a straight line to the face", "every interface is clean and at 0 K; the search lets the outer 3 to 4 Å of each crystal mix, which for a reactive metal can take up most or all of the contact, as that may be only 11 Å thick", "the search is short and can miss the lowest arrangement, and the barriers have no image lowering or band bending", "the k-mesh is shifted to leave out the zone's centre, so states at a band's very edge aren't sampled; a negative barrier means that the Fermi level lies in the band, and its size is rough", "VASP supplied the band edges' small steps from the k-mesh to the true extrema, and the spin–orbit shift", "the search could add or remove outer atoms, so the element that meets the contact needn't be the one that usually ends this face"], "electron_barrier_eV": 1.73, "hole_barrier_eV": 1.41, "hse06_band_gap_eV": 3.14, "interface_energy_J_per_m2": 1.98, "interface_energy_with_no_reservoir_J_per_m2": 2.33, "values_are": "means over the cells", "cells_without_a_result": 0, "barrier_standard_error_eV": 0.19, "barrier_standard_error_is": "from the 0.27 eV by which such a contact's cells usually scatter", "chemical_potentials_against_the_elements_eV": {"Si": -0.36, "C": -0.36, "Au": -0.47, "In": -0.23}, "cells": [{"contact_face": "(111)", "contact_strains_percent": [1.1, 1.1], "area_angstrom2": 57.4, "formula": "C56Au12In22Si60", "electron_barrier_eV": 1.81, "hole_barrier_eV": 1.33, "interface_energy_J_per_m2": 1.9, "rough_electron_barrier_at_the_opposite_face_eV": 1.59, "k_mesh": [4, 4, 1], "largest_force_eV_per_angstrom": 0.116, "relaxation_settled": true, "thickest_mixed_layer_angstrom": 0.0, "contact_atoms": 34, "contact_atoms_over_3.6_angstrom_from_the_semiconductors": 19, "structure_from_the_learned_potential": {"lattice_angstrom": [[6.152, 5.327, 0.0], [-7.689, 2.664, 0.0], [4.489, -0.346, 35.498]], "species": ["In", "In", "In", "In", "In", "Au", "Au", "Si", "Si", "Si", "Si", "Si", "Si", "Si", "C", "C", "C", "C", "C", "C", "C", "Si", "Si", "Si", "Si", "Si", "Si", "Si", "C", "C", "C", "C", "C", "C", "C", "Si", "Si", "Si", "Si", "Si", "Si", "Si", "C", "C", "C", "C", "C", "C", "C", "Si", "Si", "Si", "Si", "Si", "Si", "Si", "C", "C", "C", "C", "C", "C", "C", "Si", "Si", "Si", "Si", "Si", "Si", "Si", "C", "C", "C", "C", "C", "C", "C", "Si", "Si", "Si", "Si", "Si", "Si", "Si", "C", "C", "C", "C", "C", "C", "C", "Si", "Si", "Si", "Si", "Si", "Si", "Si", "C", "C", "C", "C", "C", "C", "C", "Si", "Si", "Si", "Si", "Si", "Si", "Si", "C", "C", "C", "C", "C", "C", "C", "Si", "Si", "Si", "Si", "Au", "In", "In", "Au", "Au", "Au", "In", "In", "In", "In", "In", "In", "Au", "Au", "Au", "In", "In", "In", "In", "In", "In", "Au", "Au", "Au", "In", "In", "In"], "cartesian_positions_angstrom": [[-1.48, 2.592, -13.172], [-3.432, 5.499, -13.148], [0.329, 5.144, -13.022], [-4.544, 2.625, -13.002], [-1.559, 7.881, -12.986], [1.458, 2.492, -12.904], [3.136, 5.441, -12.916], [1.534, 2.66, -10.432], [3.082, 5.342, -10.442], [-1.535, 2.674, -10.399], [-3.073, 5.332, -10.41], [-0.002, 5.333, -10.377], [-4.62, 2.664, -10.357], [-7.678, 2.665, -10.353], [3.072, 3.558, -9.793], [0.004, 3.55, -9.771], [-3.071, 3.559, -9.771], [-1.537, 0.897, -9.768], [1.543, 6.214, -9.757], [-1.541, 6.211, -9.756], [-6.148, 3.563, -9.746], [3.076, 3.555, -7.891], [0.002, 3.55, -7.876], [-1.539, 0.893, -7.876], [1.54, 6.214, -7.872], [-3.073, 3.556, -7.873], [-1.539, 6.215, -7.867], [-6.15, 3.558, -7.863], [4.61, 4.443, -7.26], [1.54, 4.438, -7.258], [-1.535, 4.439, -7.252], [-4.61, 4.447, -7.256], [-3.077, 1.78, -7.254], [0.0, 7.105, -7.253], [-0.002, 1.778, -7.25], [-0.001, 1.778, -5.352], [1.539, 4.44, -5.356], [-4.612, 4.443, -5.355], [4.612, 4.442, -5.356], [-3.076, 1.778, -5.354], [-1.537, 4.441, -5.353], [0.0, 7.105, -5.353], [-6.151, 3.554, -4.725], [3.076, 3.554, -4.724], [-3.075, 3.554, -4.724], [-1.539, 6.218, -4.725], [-1.538, 0.889, -4.724], [0.001, 3.554, -4.723], [1.538, 6.216, -4.725], [-6.152, 3.552, -2.832], [3.076, 3.552, -2.832], [-3.076, 3.552, -2.832], [-1.538, 6.215, -2.832], [-1.538, 0.888, -2.832], [0.0, 3.552, -2.832], [1.538, 6.215, -2.832], [-4.614, 2.664, -2.209], [-3.076, 5.327, -2.209], [-1.538, 2.664, -2.209], [0.0, 5.327, -2.209], [0.0, 0.0, -2.209], [1.538, 2.664, -2.209], [3.076, 5.327, -2.209], [-4.614, 2.664, -0.315], [-3.076, 5.327, -0.315], [-1.538, 2.664, -0.315], [0.0, 5.327, -0.315], [0.0, 0.0, -0.315], [1.538, 2.664, -0.315], [3.076, 5.327, -0.315], [-6.152, 3.552, 0.315], [3.076, 3.552, 0.315], [-3.076, 3.552, 0.315], [-1.538, 6.215, 0.315], [-1.538, 0.888, 0.315], [0.0, 3.552, 0.315], [1.538, 6.215, 0.315], [-6.152, 3.552, 2.203], [3.076, 3.552, 2.203], [-3.076, 3.552, 2.203], [-1.538, 6.215, 2.203], [-1.538, 0.888, 2.203], [0.0, 3.552, 2.203], [1.538, 6.215, 2.203], [0.0, 1.776, 2.826], [1.538, 4.44, 2.826], [-4.614, 4.44, 2.826], [4.614, 4.44, 2.826], [-3.076, 1.776, 2.826], [-1.538, 4.44, 2.826], [0.0, 7.103, 2.826], [0.008, 1.78, 4.72], [1.54, 4.435, 4.722], [-4.618, 4.442, 4.727], [4.616, 4.427, 4.726], [-3.082, 1.778, 4.713], [-1.536, 4.444, 4.729], [-0.006, 7.099, 4.731], [-6.151, 3.544, 5.366], [3.074, 3.552, 5.365], [-3.079, 3.551, 5.345], [-1.539, 6.215, 5.387], [-1.537, 0.888, 5.321], [0.0, 3.553, 5.35], [1.538, 6.211, 5.347], [-1.538, 0.895, 7.183], [-3.083, 3.573, 7.232], [1.525, 6.198, 7.236], [0.02, 3.562, 7.251], [-6.148, 3.559, 7.276], [3.074, 3.535, 7.278], [-1.544, 6.198, 7.319], [1.53, 2.658, 7.844], [-1.542, 2.677, 7.819], [-3.088, 5.323, 7.87], [3.093, 5.335, 7.846], [0.009, 5.321, 7.869], [-4.604, 2.638, 7.865], [-0.02, 0.014, 7.881], [-1.568, 2.434, 9.68], [3.284, 5.689, 9.686], [-4.269, 2.452, 9.718], [-0.26, 0.355, 9.721], [1.284, 2.458, 10.036], [-3.504, 5.07, 10.088], [0.245, 5.216, 10.134], [-6.2, 2.408, 11.345], [2.838, 4.412, 11.662], [-1.525, 3.682, 11.735], [-2.174, 6.314, 12.572], [-3.596, 1.773, 12.623], [0.956, 2.499, 12.712], [2.966, 4.391, 14.46], [-1.601, 3.535, 14.496], [-6.19, 2.559, 14.334], [-3.681, 1.734, 15.495], [-2.109, 6.183, 15.428], [0.958, 2.572, 15.48], [-4.16, 4.403, 16.287], [-1.113, 0.823, 16.215], [0.44, 5.277, 16.334], [-3.69, 1.747, 18.312], [-2.099, 6.12, 18.278], [0.935, 2.618, 18.294], [-4.199, 4.431, 19.167], [-1.134, 0.835, 19.031], [0.475, 5.227, 19.254], [3.055, 4.414, 20.1], [-1.65, 3.462, 20.089], [-6.264, 2.615, 19.913]]}, "structure_relaxed_in_r2scan": {"lattice_angstrom": [[6.152, 5.327, 0.0], [-7.689, 2.664, 0.0], [4.464, -0.584, 35.529]], "species": ["In", "In", "In", "In", "In", "Au", "Au", "Si", "Si", "Si", "Si", "Si", "Si", "Si", "C", "C", "C", "C", "C", "C", "C", "Si", "Si", "Si", "Si", "Si", "Si", "Si", "C", "C", "C", "C", "C", "C", "C", "Si", "Si", "Si", "Si", "Si", "Si", "Si", "C", "C", "C", "C", "C", "C", "C", "Si", "Si", "Si", "Si", "Si", "Si", "Si", "C", "C", "C", "C", "C", "C", "C", "Si", "Si", "Si", "Si", "Si", "Si", "Si", "C", "C", "C", "C", "C", "C", "C", "Si", "Si", "Si", "Si", "Si", "Si", "Si", "C", "C", "C", "C", "C", "C", "C", "Si", "Si", "Si", "Si", "Si", "Si", "Si", "C", "C", "C", "C", "C", "C", "C", "Si", "Si", "Si", "Si", "Si", "Si", "Si", "C", "C", "C", "C", "C", "C", "C", "Si", "Si", "Si", "Si", "Au", "In", "In", "Au", "Au", "Au", "In", "In", "In", "In", "In", "In", "Au", "Au", "Au", "In", "In", "In", "In", "In", "In", "Au", "Au", "Au", "In", "In", "In"], "cartesian_positions_angstrom": [[-1.49, 2.661, -13.201], [-3.398, 5.454, -13.067], [0.342, 5.177, -12.977], [-4.569, 2.642, -13.032], [-1.623, 7.914, -12.967], [1.446, 2.462, -12.87], [3.139, 5.464, -12.899], [1.532, 2.655, -10.415], [3.078, 5.328, -10.446], [-1.531, 2.665, -10.404], [-3.082, 5.329, -10.395], [-0.001, 5.33, -10.358], [-4.624, 2.653, -10.373], [-7.677, 2.646, -10.35], [3.065, 3.551, -9.785], [0.001, 3.544, -9.769], [-3.074, 3.545, -9.783], [-1.536, 0.888, -9.776], [1.545, 6.208, -9.756], [-1.543, 6.2, -9.743], [-6.149, 3.55, -9.747], [3.072, 3.55, -7.888], [0.001, 3.544, -7.87], [-1.537, 0.889, -7.879], [1.54, 6.209, -7.871], [-3.074, 3.548, -7.878], [-1.54, 6.207, -7.86], [-6.149, 3.549, -7.863], [4.609, 4.438, -7.255], [1.537, 4.434, -7.25], [-1.537, 4.431, -7.247], [-4.609, 4.439, -7.252], [-3.074, 1.774, -7.251], [0.001, 7.098, -7.245], [0.001, 1.772, -7.245], [0.0, 1.775, -5.351], [1.538, 4.437, -5.354], [-4.611, 4.44, -5.355], [4.611, 4.439, -5.356], [-3.075, 1.775, -5.354], [-1.538, 4.436, -5.351], [0.001, 7.102, -5.351], [-6.15, 3.551, -4.723], [3.076, 3.551, -4.722], [-3.076, 3.55, -4.722], [-1.539, 6.215, -4.724], [-1.538, 0.887, -4.722], [0.001, 3.551, -4.721], [1.539, 6.214, -4.723], [-6.152, 3.552, -2.832], [3.076, 3.552, -2.832], [-3.076, 3.552, -2.832], [-1.538, 6.215, -2.832], [-1.538, 0.888, -2.832], [0.0, 3.552, -2.832], [1.538, 6.215, -2.832], [-4.614, 2.664, -2.209], [-3.076, 5.327, -2.209], [-1.538, 2.664, -2.209], [0.0, 5.327, -2.209], [0.0, 0.0, -2.209], [1.538, 2.664, -2.209], [3.076, 5.327, -2.209], [-4.614, 2.664, -0.315], [-3.076, 5.327, -0.315], [-1.538, 2.664, -0.315], [0.0, 5.327, -0.315], [0.0, 0.0, -0.315], [1.538, 2.664, -0.315], [3.076, 5.327, -0.315], [-6.152, 3.552, 0.315], [3.076, 3.552, 0.315], [-3.076, 3.552, 0.315], [-1.538, 6.215, 0.315], [-1.538, 0.888, 0.315], [0.0, 3.552, 0.315], [1.538, 6.215, 0.315], [-6.152, 3.552, 2.203], [3.076, 3.552, 2.203], [-3.076, 3.552, 2.203], [-1.538, 6.215, 2.203], [-1.538, 0.888, 2.203], [0.0, 3.552, 2.203], [1.538, 6.215, 2.203], [0.0, 1.776, 2.826], [1.538, 4.44, 2.826], [-4.614, 4.44, 2.826], [4.614, 4.44, 2.826], [-3.076, 1.776, 2.826], [-1.538, 4.44, 2.826], [0.0, 7.103, 2.826], [0.008, 1.78, 4.716], [1.54, 4.434, 4.721], [-4.616, 4.443, 4.724], [4.616, 4.428, 4.725], [-3.08, 1.778, 4.712], [-1.536, 4.446, 4.727], [-0.005, 7.098, 4.726], [-6.151, 3.545, 5.354], [3.075, 3.553, 5.365], [-3.077, 3.552, 5.345], [-1.538, 6.217, 5.383], [-1.535, 0.889, 5.318], [-0.0, 3.552, 5.35], [1.54, 6.209, 5.339], [-1.534, 0.891, 7.173], [-3.082, 3.57, 7.229], [1.524, 6.194, 7.221], [0.014, 3.563, 7.249], [-6.148, 3.56, 7.248], [3.08, 3.54, 7.279], [-1.543, 6.195, 7.312], [1.531, 2.659, 7.834], [-1.545, 2.668, 7.824], [-3.085, 5.319, 7.873], [3.098, 5.341, 7.843], [0.009, 5.322, 7.864], [-4.614, 2.639, 7.84], [-0.012, 0.013, 7.867], [-1.528, 2.392, 9.674], [3.22, 5.731, 9.676], [-4.357, 2.463, 9.69], [-0.143, 0.371, 9.702], [1.272, 2.473, 10.011], [-3.512, 5.06, 10.087], [0.231, 5.203, 10.122], [-6.188, 2.377, 11.392], [2.856, 4.405, 11.638], [-1.559, 3.671, 11.711], [-2.183, 6.298, 12.593], [-3.589, 1.776, 12.677], [0.953, 2.552, 12.718], [2.963, 4.398, 14.442], [-1.603, 3.567, 14.492], [-6.195, 2.574, 14.3], [-3.677, 1.791, 15.508], [-2.146, 6.246, 15.457], [0.975, 2.589, 15.464], [-4.144, 4.436, 16.421], [-1.12, 0.887, 16.278], [0.435, 5.322, 16.285], [-3.678, 1.751, 18.289], [-2.134, 6.136, 18.284], [0.962, 2.584, 18.265], [-4.201, 4.431, 19.326], [-1.085, 0.814, 19.113], [0.441, 5.203, 19.094], [2.986, 4.516, 20.163], [-1.617, 3.44, 20.078], [-6.231, 2.552, 19.969]]}}, {"contact_face": "(111)", "contact_strains_percent": [-0.7, -0.7], "area_angstrom2": 73.7, "formula": "C72Au15In25Si80", "electron_barrier_eV": 1.65, "hole_barrier_eV": 1.49, "interface_energy_J_per_m2": 2.06, "rough_electron_barrier_at_the_opposite_face_eV": 1.55, "k_mesh": [4, 4, 1], "largest_force_eV_per_angstrom": 0.073, "relaxation_settled": true, "thickest_mixed_layer_angstrom": 0.0, "contact_atoms": 40, "contact_atoms_over_3.6_angstrom_from_the_semiconductors": 24, "structure_from_the_learned_potential": {"lattice_angstrom": [[9.227, 0.0, 0.0], [4.614, 7.991, 0.0], [3.394, -0.801, 35.13]], "species": ["In", "In", "In", "In", "In", "In", "Au", "In", "In", "Au", "Au", "In", "Si", "Si", "Si", "Si", "Si", "Si", "Si", "Si", "Si", "C", "C", "C", "C", "C", "C", "C", "C", "C", "Si", "Si", "Si", "Si", "Si", "Si", "Si", "Si", "Si", "C", "C", "C", "C", "C", "C", "C", "C", "C", "Si", "Si", "Si", "Si", "Si", "Si", "Si", "Si", "Si", "C", "C", "C", "C", "C", "C", "C", "C", "C", "Si", "Si", "Si", "Si", "Si", "Si", "Si", "Si", "Si", "C", "C", "C", "C", "C", "C", "C", "C", "C", "Si", "Si", "Si", "Si", "Si", "Si", "Si", "Si", "Si", "C", "C", "C", "C", "C", "C", "C", "C", "C", "Si", "Si", "Si", "Si", "Si", "Si", "Si", "Si", "Si", "C", "C", "C", "C", "C", "C", "C", "C", "C", "Si", "Si", "Si", "Si", "Si", "Si", "Si", "Si", "Si", "C", "C", "C", "C", "C", "C", "C", "C", "C", "Si", "Si", "Si", "Si", "Si", "Si", "Si", "Si", "Si", "C", "C", "C", "C", "C", "C", "C", "C", "C", "Si", "Si", "Si", "Si", "Si", "Si", "Si", "Si", "In", "Au", "Au", "Au", "Au", "In", "In", "In", "In", "In", "In", "In", "Au", "Au", "Au", "Au", "In", "In", "In", "In", "In", "In", "In", "In", "Au", "Au", "Au", "Au"], "cartesian_positions_angstrom": [[3.494, 2.075, -15.321], [10.53, 6.106, -15.238], [5.847, 6.157, -14.892], [8.222, 2.032, -14.863], [6.339, 0.331, -13.056], [3.464, 5.316, -13.071], [0.093, 0.058, -12.971], [7.658, 7.764, -12.943], [10.541, 2.752, -12.943], [9.302, 5.376, -12.931], [4.379, 2.524, -12.829], [6.835, 3.962, -12.753], [0.02, 0.016, -10.479], [9.232, 5.333, -10.457], [6.16, 0.019, -10.396], [4.604, 2.658, -10.391], [3.094, 5.329, -10.401], [6.168, 5.302, -10.396], [7.671, 2.697, -10.393], [7.688, 7.987, -10.335], [10.758, 2.667, -10.337], [7.709, 0.903, -9.801], [10.774, 6.222, -9.804], [4.632, 6.23, -9.804], [4.618, 0.885, -9.748], [1.535, 0.888, -9.749], [7.697, 6.201, -9.759], [9.216, 3.569, -9.76], [3.074, 3.56, -9.753], [6.128, 3.542, -9.716], [7.697, 0.896, -7.891], [4.621, 6.222, -7.892], [10.766, 6.218, -7.892], [1.535, 0.889, -7.864], [7.692, 6.209, -7.87], [9.22, 3.561, -7.87], [4.618, 0.889, -7.86], [3.077, 3.558, -7.863], [6.145, 3.551, -7.849], [12.306, 7.108, -7.276], [9.23, 7.101, -7.257], [9.226, 1.783, -7.255], [10.762, 4.447, -7.258], [6.154, 7.103, -7.256], [6.157, 1.772, -7.249], [3.076, 1.779, -7.251], [4.61, 4.451, -7.25], [7.684, 4.44, -7.242], [6.154, 1.774, -5.351], [7.689, 4.44, -5.347], [9.23, 7.103, -5.355], [9.227, 1.778, -5.354], [10.765, 4.444, -5.355], [12.305, 7.106, -5.364], [3.077, 1.778, -5.351], [4.613, 4.445, -5.351], [6.152, 7.104, -5.354], [7.691, 0.887, -4.725], [9.228, 3.554, -4.723], [10.768, 6.218, -4.727], [1.538, 0.889, -4.726], [3.075, 3.554, -4.724], [4.613, 6.219, -4.725], [4.614, 0.888, -4.724], [6.15, 3.552, -4.723], [7.691, 6.217, -4.723], [7.69, 0.888, -2.832], [9.227, 3.552, -2.832], [10.765, 6.215, -2.832], [1.538, 0.888, -2.832], [3.076, 3.552, -2.832], [4.614, 6.215, -2.832], [4.614, 0.888, -2.832], [6.152, 3.552, -2.832], [7.69, 6.215, -2.832], [0.0, 0.0, -2.209], [1.538, 2.664, -2.209], [3.076, 5.327, -2.209], [3.076, 0.0, -2.209], [4.614, 2.664, -2.209], [6.152, 5.327, -2.209], [6.152, 0.0, -2.209], [7.69, 2.664, -2.209], [9.227, 5.327, -2.209], [0.0, 0.0, -0.315], [1.538, 2.664, -0.315], [3.076, 5.327, -0.315], [3.076, 0.0, -0.315], [4.614, 2.664, -0.315], [6.152, 5.327, -0.315], [6.152, 0.0, -0.315], [7.69, 2.664, -0.315], [9.227, 5.327, -0.315], [7.69, 0.888, 0.315], [9.227, 3.552, 0.315], [10.765, 6.215, 0.315], [1.538, 0.888, 0.315], [3.076, 3.552, 0.315], [4.614, 6.215, 0.315], [4.614, 0.888, 0.315], [6.152, 3.552, 0.315], [7.69, 6.215, 0.315], [7.69, 0.888, 2.203], [9.227, 3.552, 2.203], [10.765, 6.215, 2.203], [1.538, 0.888, 2.203], [3.076, 3.552, 2.203], [4.614, 6.215, 2.203], [4.614, 0.888, 2.203], [6.152, 3.552, 2.203], [7.69, 6.215, 2.203], [6.152, 1.776, 2.826], [7.69, 4.44, 2.826], [9.227, 7.103, 2.826], [9.227, 1.776, 2.826], [10.765, 4.44, 2.826], [12.303, 7.103, 2.826], [3.076, 1.776, 2.826], [4.614, 4.44, 2.826], [6.152, 7.103, 2.826], [6.154, 1.774, 4.733], [7.681, 4.434, 4.705], [9.227, 7.112, 4.704], [9.228, 1.765, 4.728], [10.773, 4.434, 4.704], [12.312, 7.108, 4.728], [3.073, 1.774, 4.733], [4.613, 4.442, 4.733], [6.142, 7.108, 4.728], [7.696, 0.883, 5.4], [9.227, 3.55, 5.307], [10.765, 6.215, 5.307], [1.531, 0.883, 5.401], [3.076, 3.55, 5.359], [4.613, 6.223, 5.4], [4.613, 0.888, 5.358], [6.15, 3.55, 5.358], [7.688, 6.215, 5.307], [9.226, 3.55, 7.167], [7.689, 6.212, 7.166], [10.762, 6.213, 7.167], [6.129, 3.536, 7.261], [4.613, 0.911, 7.261], [3.097, 3.536, 7.262], [1.537, 0.885, 7.325], [7.69, 0.886, 7.324], [4.613, 6.213, 7.324], [9.226, 5.325, 7.776], [10.748, 7.961, 7.849], [12.268, 5.324, 7.849], [7.704, 2.69, 7.852], [6.184, 5.323, 7.852], [10.748, 2.69, 7.851], [7.706, 7.96, 7.85], [4.613, 2.661, 7.902], [-0.001, -0.004, 8.029], [11.822, 5.318, 9.689], [7.924, 3.079, 9.692], [10.522, 7.581, 9.691], [10.537, 3.084, 9.69], [6.628, 5.312, 9.691], [7.947, 7.586, 9.69], [9.222, 5.326, 9.696], [0.002, -0.005, 9.984], [4.621, 2.66, 10.305], [7.151, 1.199, 11.07], [2.088, 1.204, 11.062], [4.61, 5.574, 11.062], [9.251, 5.324, 12.174], [9.235, 2.589, 12.526], [11.608, 6.702, 12.543], [6.869, 6.69, 12.482], [4.62, 5.113, 13.985], [6.791, 1.418, 14.029], [2.502, 1.438, 13.975], [9.284, 5.298, 14.818], [4.627, 2.663, 15.272], [6.886, 6.676, 15.291], [9.291, 2.566, 15.376], [11.654, 6.66, 15.4], [4.66, 7.973, 16.15], [2.395, 3.935, 16.34], [9.259, 8.045, 16.184], [6.898, 3.936, 16.199], [4.581, 2.649, 18.191], [6.94, 6.645, 18.091], [9.322, 2.643, 18.209], [11.566, 6.563, 18.214], [2.28, 3.916, 19.409], [4.685, 7.987, 19.1], [7.014, 3.993, 19.051], [9.194, 7.912, 19.045]]}, "structure_relaxed_in_r2scan": {"lattice_angstrom": [[9.227, 0.0, 0.0], [4.614, 7.991, 0.0], [3.456, -0.771, 35.188]], "species": ["In", "In", "In", "In", "In", "In", "Au", "In", "In", "Au", "Au", "In", "Si", "Si", "Si", "Si", "Si", "Si", "Si", "Si", "Si", "C", "C", "C", "C", "C", "C", "C", "C", "C", "Si", "Si", "Si", "Si", "Si", "Si", "Si", "Si", "Si", "C", "C", "C", "C", "C", "C", "C", "C", "C", "Si", "Si", "Si", "Si", "Si", "Si", "Si", "Si", "Si", "C", "C", "C", "C", "C", "C", "C", "C", "C", "Si", "Si", "Si", "Si", "Si", "Si", "Si", "Si", "Si", "C", "C", "C", "C", "C", "C", "C", "C", "C", "Si", "Si", "Si", "Si", "Si", "Si", "Si", "Si", "Si", "C", "C", "C", "C", "C", "C", "C", "C", "C", "Si", "Si", "Si", "Si", "Si", "Si", "Si", "Si", "Si", "C", "C", "C", "C", "C", "C", "C", "C", "C", "Si", "Si", "Si", "Si", "Si", "Si", "Si", "Si", "Si", "C", "C", "C", "C", "C", "C", "C", "C", "C", "Si", "Si", "Si", "Si", "Si", "Si", "Si", "Si", "Si", "C", "C", "C", "C", "C", "C", "C", "C", "C", "Si", "Si", "Si", "Si", "Si", "Si", "Si", "Si", "In", "Au", "Au", "Au", "Au", "In", "In", "In", "In", "In", "In", "In", "Au", "Au", "Au", "Au", "In", "In", "In", "In", "In", "In", "In", "In", "Au", "Au", "Au", "Au"], "cartesian_positions_angstrom": [[3.501, 2.035, -15.306], [10.473, 6.105, -15.258], [5.76, 6.165, -14.927], [8.155, 1.953, -14.841], [6.313, 0.27, -13.042], [3.439, 5.306, -13.065], [0.086, 0.05, -12.93], [7.629, 7.791, -12.963], [10.491, 2.714, -12.966], [9.337, 5.401, -12.884], [4.378, 2.518, -12.8], [6.901, 3.982, -12.711], [0.025, 0.016, -10.47], [9.236, 5.333, -10.442], [6.162, 0.016, -10.401], [4.606, 2.664, -10.384], [3.098, 5.332, -10.404], [6.17, 5.3, -10.391], [7.67, 2.694, -10.389], [7.692, 7.98, -10.347], [10.765, 2.673, -10.348], [7.71, 0.899, -9.803], [10.778, 6.221, -9.798], [4.633, 6.231, -9.799], [4.622, 0.885, -9.758], [1.543, 0.892, -9.758], [7.702, 6.2, -9.755], [9.222, 3.568, -9.759], [3.077, 3.567, -9.753], [6.126, 3.541, -9.711], [7.7, 0.896, -7.893], [4.624, 6.223, -7.891], [10.77, 6.218, -7.891], [1.542, 0.891, -7.87], [7.694, 6.207, -7.869], [9.223, 3.56, -7.87], [4.62, 0.888, -7.869], [3.078, 3.562, -7.866], [6.144, 3.55, -7.845], [12.31, 7.11, -7.268], [9.233, 7.102, -7.253], [9.232, 1.782, -7.251], [10.765, 4.447, -7.25], [6.159, 7.105, -7.251], [6.158, 1.77, -7.244], [3.082, 1.782, -7.248], [4.612, 4.452, -7.241], [7.687, 4.438, -7.235], [6.156, 1.773, -5.352], [7.691, 4.441, -5.346], [9.232, 7.103, -5.356], [9.229, 1.778, -5.355], [10.766, 4.444, -5.354], [12.307, 7.107, -5.364], [3.078, 1.778, -5.353], [4.613, 4.446, -5.35], [6.154, 7.104, -5.355], [7.693, 0.888, -4.722], [9.23, 3.553, -4.72], [10.77, 6.219, -4.723], [1.539, 0.889, -4.723], [3.076, 3.554, -4.721], [4.614, 6.22, -4.721], [4.615, 0.888, -4.722], [6.151, 3.552, -4.72], [7.692, 6.218, -4.721], [7.69, 0.888, -2.832], [9.227, 3.552, -2.832], [10.765, 6.215, -2.832], [1.538, 0.888, -2.832], [3.076, 3.552, -2.832], [4.614, 6.215, -2.832], [4.614, 0.888, -2.832], [6.152, 3.552, -2.832], [7.69, 6.215, -2.832], [0.0, 0.0, -2.209], [1.538, 2.664, -2.209], [3.076, 5.327, -2.209], [3.076, 0.0, -2.209], [4.614, 2.664, -2.209], [6.152, 5.327, -2.209], [6.152, 0.0, -2.209], [7.69, 2.664, -2.209], [9.227, 5.327, -2.209], [0.0, 0.0, -0.315], [1.538, 2.664, -0.315], [3.076, 5.327, -0.315], [3.076, 0.0, -0.315], [4.614, 2.664, -0.315], [6.152, 5.327, -0.315], [6.152, 0.0, -0.315], [7.69, 2.664, -0.315], [9.227, 5.327, -0.315], [7.69, 0.888, 0.315], [9.227, 3.552, 0.315], [10.765, 6.215, 0.315], [1.538, 0.888, 0.315], [3.076, 3.552, 0.315], [4.614, 6.215, 0.315], [4.614, 0.888, 0.315], [6.152, 3.552, 0.315], [7.69, 6.215, 0.315], [7.69, 0.888, 2.203], [9.227, 3.552, 2.203], [10.765, 6.215, 2.203], [1.538, 0.888, 2.203], [3.076, 3.552, 2.203], [4.614, 6.215, 2.203], [4.614, 0.888, 2.203], [6.152, 3.552, 2.203], [7.69, 6.215, 2.203], [6.152, 1.776, 2.826], [7.69, 4.44, 2.826], [9.227, 7.103, 2.826], [9.227, 1.776, 2.826], [10.765, 4.44, 2.826], [12.303, 7.103, 2.826], [3.076, 1.776, 2.826], [4.614, 4.44, 2.826], [6.152, 7.103, 2.826], [6.151, 1.775, 4.733], [7.677, 4.432, 4.704], [9.224, 7.112, 4.705], [9.224, 1.764, 4.729], [10.771, 4.434, 4.705], [12.309, 7.107, 4.729], [3.073, 1.773, 4.733], [4.61, 4.44, 4.733], [6.14, 7.108, 4.729], [7.69, 0.883, 5.395], [9.223, 3.552, 5.308], [10.759, 6.214, 5.308], [1.529, 0.884, 5.395], [3.073, 3.549, 5.353], [4.611, 6.22, 5.393], [4.612, 0.887, 5.354], [6.147, 3.55, 5.354], [7.687, 6.211, 5.306], [9.223, 3.549, 7.165], [7.684, 6.213, 7.163], [10.763, 6.215, 7.165], [6.123, 3.535, 7.256], [4.612, 0.914, 7.255], [3.096, 3.537, 7.254], [1.532, 0.885, 7.319], [7.69, 0.885, 7.32], [4.609, 6.217, 7.317], [9.223, 5.326, 7.778], [10.746, 7.962, 7.851], [12.267, 5.324, 7.844], [7.698, 2.69, 7.851], [6.176, 5.324, 7.846], [10.747, 2.692, 7.848], [7.706, 7.963, 7.844], [4.609, 2.662, 7.893], [-0.002, -0.002, 8.009], [11.844, 5.292, 9.684], [7.903, 3.054, 9.694], [10.505, 7.609, 9.693], [10.536, 3.073, 9.686], [6.601, 5.322, 9.686], [7.927, 7.585, 9.68], [9.234, 5.338, 9.688], [0.021, -0.005, 9.96], [4.593, 2.649, 10.286], [7.178, 1.168, 11.079], [2.093, 1.203, 11.057], [4.602, 5.618, 11.065], [9.233, 5.301, 12.14], [9.255, 2.548, 12.543], [11.61, 6.699, 12.576], [6.852, 6.708, 12.489], [4.618, 5.139, 14.024], [6.814, 1.389, 14.101], [2.49, 1.413, 13.988], [9.287, 5.294, 14.79], [4.591, 2.662, 15.269], [6.908, 6.639, 15.282], [9.265, 2.589, 15.391], [11.617, 6.636, 15.409], [4.654, 7.949, 16.139], [2.37, 3.932, 16.401], [9.249, 8.035, 16.189], [6.87, 3.924, 16.24], [4.624, 2.682, 18.181], [7.024, 6.649, 18.086], [9.358, 2.689, 18.234], [11.611, 6.58, 18.21], [2.294, 3.912, 19.499], [4.737, 7.994, 19.018], [7.017, 3.99, 19.107], [9.251, 7.979, 19.03]]}}], "notes_on_the_results": {"notes": ["the search could add or remove atoms at the chemical potentials given, as if from a reservoir, and the interface energy includes what that gained; had the two crystals been their only source, with pure elements left over, the same cells would give 2.33 J/m², or less if those elements reacted in turn"]}, "run_times": ["structure search with the learned potential PET-MAD, 2 runs (150 to 192 atoms): 591 to 1,008 s each on 16 vCPUs (AMD EPYC).", "r²SCAN relaxation in our DFT code, 2 runs (150 to 192 atoms): 234 to 295 s each on 16 vCPUs (Intel Xeon).", "r²SCAN single point in our DFT code (150 atoms): 530 s on 16 vCPUs (Intel Xeon).", "r²SCAN single point in our DFT code (192 atoms): 359 s on 16 vCPUs (Intel Xeon)."]}